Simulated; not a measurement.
{"formula": "AuSn", "space_group": "P6_3/mmc", "property": "relaxed structure and ground state", "method": {"name": "vdW-DF3-opt2", "program": "VASP 6.6.1", "in_general": "The crystal is relaxed with density functional theory in VASP, a plane-wave PAW code, using vdW-DF3-opt2, a nonlocal van der Waals functional, with spin. DFT starts from a learned potential's guess (PET-MAD or PET-OMat) where that lies near the starting structure, and from the starting structure too where the guess goes far. A few collinear magnetic orders are tried wherever a moment survives, and the relaxation keeps the starting symmetry unless such an order lowers it. All this is at 0 K, for perfectly ordered crystals, without zero-point energy, spin–orbit coupling or a Hubbard U. VASP gives the energies, forces and stresses, and our own optimiser moves the atoms and the cell, with the stress corrected for the finite cutoff."}, "structure": {"cell": {"a": 4.369, "c": 5.636}, "sites": [["Au", "2a", 0, 0, 0], ["Sn", "2c", "1/3", "2/3", 0.25]], "relaxed_in": "vdW-DF3-opt2", "starting_structure": "a measured one from the Crystallography Open Database", "before_relaxation": {"space_group": "P6_3/mmc", "cell": {"a": 4.323, "c": 5.523}, "sites": [["Au", "2a", 0, 0, 0], ["Sn", "2c", "1/3", "2/3", 0.25]]}}, "values": {"volume_Å3_per_atom": 23.29, "density_g_per_cm3": 11.25, "formation_energy_eV_per_atom": -0.18, "band_gap_eV": 0.0, "magnetic_order": "none"}, "measured": ["Measured at an unlisted temperature: a = 4.323 Å and c = 5.523 Å (Zeitschrift für Physikalische Chemie, Abteilung B: Chemie der Elementarprozesse, Aufbau der Materie 14, 91, 1931; COD 1510301). Cells that old were often given in kX units, and so may be 0.2% too short. The relaxed volume is 4.2% larger."], "notes_on_the_results": {"notes": ["Relaxed AuSn: space group P6_3/mmc, 4 atoms in the primitive cell, 23.29 Å³ per atom, 11.25 g/cm³", "Neighbours: Au has 2 Au at 2.82 Å and 6 Sn at 2.89 Å. Sn has 6 Au at 2.89 Å. The shortest Sn–Sn distance is 3.78 Å.", "Formation energy: −0.180 eV per atom, from fcc Au (space group Fm-3m) and white Sn (space group I4_1/amd; vdW-DF3-opt2 puts this form 13 meV per atom lower than grey Sn).", "Magnetism: no moments. No lower state came from starting with parallel spins.", "Band gap (vdW-DF3-opt2): none, so it is a metal. The density of states at the Fermi level, averaged over about 0.1 eV, is 0.34 per eV per atom."]}, "run_times": {"this_calculation": ["VASP, vdW-DF3-opt2 single point, 3 runs (4 atoms, light settings): from 20 s (294 k-points) to 49 s (100 k-points, spin-polarised) on 16 vCPUs, summing to 1.7 min.", "The learned potential PET-OMat, finite-difference Hessian to precondition DFT's relaxation, 2 runs (4 atoms): 8 s each on 4 vCPUs (Intel Xeon).", "VASP, vdW-DF3-opt2 relaxation, 2 runs (4 atoms): 76 s (294 k-points, 3 steps) and 3.2 min (1,440 k-points, 4 steps) on 16 vCPUs (Intel Xeon).", "VASP, vdW-DF3-opt2 single point with band energies (4 atoms, 567 k-points, bands at 114 k-points): 84 s on 16 vCPUs (Intel Xeon).", "Together these used 2.0 vCPU-hours."]}}